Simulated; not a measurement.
{"formula": "CsMn2P2", "space_group": "I4/mmm", "property": "magnetic ground state among collinear orders", "method": {"name": "r²SCAN", "program": "dft", "known_error": "On metals of V to Ni other than oxides and halides in our tests, it told rightly whether a magnet has a net moment or is an antiferromagnet in 82 of 96, made strong magnets' net moments 14% too large on average, and gave moments to 13 of 22 that have no magnetic order. Its competing phases and elements may have used one too. Put on one zero, their energies agreed within 0.13 meV per atom in nine of ten, but about one magnetic run in fifty ended in another state."}, "notes": ["The moments are spins alone, and a site's is that within a sphere whose radius is about 0.4 of its atom's shortest bond.", "r²SCAN can give a metal moments that are too large, or that the real one lacks, and can choose the wrong order.", "r²SCAN's large moments on Mn made several metals' volumes over 5% too large in our tests."], "caution": "Some of these results are doubtful; see the notes after them.", "structure": {"cell": {"a": 4.178, "c": 13.954}, "sites": [["Cs", "2a", 0, 0, 0], ["Mn", "4d", 0, 0.5, 0.25], ["P", "4e", 0, 0, 0.3319]], "relaxed_in": "r²SCAN", "starting_structure": "a measured one from the Crystallography Open Database"}, "values": {"magnetic_order": "antiferromagnetic", "kind_of_order_is_decided_in_this_method": true, "net_moment_μB_per_formula_unit": 0.0, "site_moments_μB": {"Mn": [3.5, -3.5]}, "list_of_orders": [{"order": "the ground state's order (spins opposed in all of the Mn–Mn pairs at 2.95 Å and none at 7.03 Å)", "energy_meV_per_magnetic_atom": -263}, {"order": "spins opposed in all of the Mn–Mn pairs at 2.95 Å and all at 7.03 Å", "energy_meV_per_magnetic_atom": -247}, {"order": "spins opposed in half of the Mn–Mn pairs at 2.95 Å and half at 7.03 Å", "energy_meV_per_magnetic_atom": -191}, {"order": "spins opposed in half of the Mn–Mn pairs at 2.95 Å and none at 7.03 Å", "energy_meV_per_magnetic_atom": -166}, {"order": "parallel spins", "energy_meV_per_magnetic_atom": 0}]}, "measured": ["The measured magnetic order is antiferromagnetic, in a C-type pattern, at 3.5 K, by neutron diffraction, on a powder (Hummel, thesis, 2015).", "The measured ordered moment of its Mn atoms is 2.94 μB, at 3.5 K, by neutron diffraction, on a powder (Hummel, thesis, 2015).", "A real order can be non-collinear, or repeat over a longer distance than any of the few arrangements that are calculated.", "An ordered moment that is measured by neutrons includes the orbital part, and in an antiferromagnet is lowered by zero-point fluctuations of the spins, while a calculated one is the spin within a sphere."], "ground_state": {"method": "r²SCAN", "program": "dft", "energy_above_hull_meV_per_atom": 0}, "notes_on_the_results": {"notes": ["By their coarse meshes of k-points, the list's energies can be several meV off.", "Spins are opposed in all of the Mn–Mn pairs at 2.95 Å and in none at 4.18 Å. The spins form alternating (100) layers, 2.1 Å apart.", "This is the lowest state found from 21 collinear starts. The list's distances and energies, per Mn, are from rougher runs with fewer k-points, on one structure close to the final one. With the two compared states relaxed and with the full k-points, this state lies 259 meV per Mn below parallel spins. The list leaves out further states, from +2.1 up."]}}